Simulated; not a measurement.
{"formula": "SrPd4P6", "space_group": "C2/c", "property": "spin–orbit splittings at the band edges", "method": {"name": "r²SCAN with spin–orbit coupling", "program": "dft", "known_error": "In our tests on 11 semiconductors with no atom heavier than tellurium, r²SCAN's split-off energies were typically 5% under the measured ones (in Carrier and Wei, arXiv:cond-mat/0403409), while its gaps are usually too narrow, and its spin splittings have had only one test against measurement (Sakano et al., arXiv:1205.3005)."}, "notes": ["The bands, and so the gap, were made self-consistent with spin–orbit coupling, with no atom moved.", "The crystal has an inversion, which with time reversal keeps every level twofold, so no band's spins are split.", "Coordinates of k are in the reciprocal axes of the conventional cell."], "caution": "The crystal's structure or ground state is in some doubt; see the notes after the results.", "structure": {"cell": {"a": 8.32, "b": 8.039, "c": 11.446, "beta": 90.55}, "sites": [["Sr", "4e", 0, 0.1268, 0.25], ["Pd", "4a", 0, 0, 0], ["Pd", "4b", 0, 0.5, 0], ["Pd", "8f", 0.2047, 0.1988, 0.7504], ["P", "8f", 0.1099, 0.475, 0.6954], ["P", "8f", 0.137, 0.2456, 0.9513], ["P", "8f", 0.2497, 0.1345, 0.5517]], "relaxed_in": "r²SCAN", "starting_structure": "a guess, made by putting other elements into another crystal's structure, and relaxing or resizing it with learned potentials"}, "values": {"r²SCAN_gap_without_the_coupling_eV": 0.13, "r²SCAN_gap_with_the_coupling_eV": 0.13, "valence_top_at": "near k = (0.83, 0.11, 0.08)", "conduction_bottom_at": "near k = (0.47, 0, 0.05)", "valence_spin_splitting_meV": 0, "valence_spin_splitting_coefficient_α_eV_Å": 0, "conduction_spin_splitting_meV": 0, "conduction_spin_splitting_coefficient_α_eV_Å": 0}, "ground_state": {"method": "r²SCAN", "program": "dft", "energy_above_hull_meV_per_atom": 18, "magnetic_order": "none"}, "notes_on_the_results": {"notes": ["Without the coupling, neither edge is a threefold level that lies clear of the other bands, so no split-off energy is given.", "The remaining notes are on the crystal's structure and ground state.", "In r²SCAN, a gap as narrow as this crystal's is often half the real one, or less."]}, "run_times": {"this_property": ["r²SCAN+SOC single point with band energies (22 atoms, 48 k-points, with a search for the band edges over many further k-points): 31 s on 16 vCPUs (AMD EPYC)."]}}